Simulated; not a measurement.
{"formula": "Fe2Pd8Au", "space_group": "C2/m", "property": "plasma frequency and Fermi velocity", "method": {"name": "r²SCAN", "program": "The DFT code and BoltzTraP2 26.3.1", "known_error": "In our tests on 28 metals, its plasma frequencies missed the measured ones by 13% in the median and were mostly too high, most of all in the magnets Fe and FeSn, at 1.7 and 2.6 times the measured."}, "notes": ["BoltzTraP2 interpolated the bands from 16682 irreducible k-points. The sums over the Fermi surface are at 300 K, without spin–orbit coupling. The plasma frequency is Drude's, unscreened. All electrons are taken to have one mean free path λ, which isn't calculated. Correlations that make electrons heavier are left out.", "These are the figures of the magnetic order that is given, and can change much with that order.", "The remaining notes are on the crystal's structure and ground state.", "r²SCAN puts the magnetic metals Cr, Fe and Co too low in energy beside many of their compounds, so one that has been made can seem unstable, most of all where that element is among its competing phases.", "r²SCAN can give a metal moments that are too large, or that the real one lacks, and can choose the wrong order."], "structure": {"cell": {"a": 13.877, "b": 3.94, "c": 6.237, "beta": 107.1}, "sites": [["Fe", "4i", 0.276, 0, 0.3476], ["Pd", "4i", 0.1012, 0, 0.4657], ["Pd", "4i", 0.1823, 0, 0.9164], ["Pd", "4i", 0.3521, 0, 0.7901], ["Pd", "4i", 0.4532, 0, 0.2746], ["Au", "2a", 0, 0, 0]], "relaxed_in": "r²SCAN", "starting_structure": "a calculated one from the Alexandria database"}, "values": {"plasma_frequency_eV": 4.48, "rms_fermi_velocity_1e5_m_per_s": 4.26, "resistivity_times_mean_free_path_1e-16_ohm_m2": 14.6, "lowest_plasma_frequency_eV": 4.19, "highest_plasma_frequency_eV": 4.92, "resistivity_times_mean_free_path_along_best_axis_1e-16_ohm_m2": 13.1, "resistivity_times_mean_free_path_along_worst_axis_1e-16_ohm_m2": 16.2, "spin_polarisation_of_current_percent": 59}, "ground_state": {"method": "r²SCAN", "program": "dft", "energy_above_hull_meV_per_atom": 7, "magnetic_order": "ferromagnetic"}, "notes_on_the_results": {"notes": ["The plasma frequency is 4.92 eV at 30° from the normal to the ab plane, 4.29 at 9° from [10−1] and 4.19 along b, with a root mean square of 4.48.", "The resistivity times λ is 13.1 × 10⁻¹⁶ Ω m² at 31° from [101], 14.7 along b and 16.2 at 12° from [10−1], with a harmonic mean of 14.6.", "The mean plasma frequency is 3.99 eV for the majority spin and 2.04 eV for the minority spin, which add in squares. In these sums the two spins have 0.11 and 0.52 states per eV and atom, with root-mean-square velocities of 9.06 and 2.13 × 10⁵ m/s. With one relaxation time, the current's spin polarisation is 59%, in favour of the majority spin."]}, "run_times": {"this_property": ["r²SCAN single point with band energies, 88 runs (11 atoms, 588 k-points, spin-polarised): from 28 s (bands at 347 k-points) to 75 s (bands at 320 k-points) on 16 vCPUs (AMD EPYC), summing to 71 min.", "BoltzTraP2, band interpolation and Boltzmann transport, 4 runs (11 atoms): from 18 s (14 bands, 128 irreducible k-points) to 62 s (15 bands, 2,799 irreducible k-points) on 4 vCPUs (AMD EPYC), summing to 2.1 min.", "BoltzTraP2, band interpolation and Boltzmann transport, 2 runs (11 atoms, 16 bands): 3.2 min (7,352 irreducible k-points) and 25 min (16,682 irreducible k-points) on 32 vCPUs.", "Together these used 34 vCPU-hours."]}}